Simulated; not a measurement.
{"formula": "WMo2", "space_group": "Cmmm", "property": "optical response and colour of a metal", "method": {"name": "r²SCAN", "program": "dft", "known_error": "In our tests on 21 metals, its reflectance near 633 nm missed the measured one by 4 percentage points in the median, but by 19 to 28 in copper, TiN and AuAl₂, and in an earlier test by 38 in VN."}, "notes": ["The spectrum is that of independent particles, without local fields or spin–orbit coupling. The free electrons' damping isn't calculated, but taken as 0.1 eV. The transitions between bands are smeared by 0.1 eV, and their lifetimes, which would smooth peaks and dips, are left out.", "A reflectance is a flat surface's at normal incidence, and the colour is that of its mirror reflection in daylight. They and ε are means over polarisations. The film is free-standing and has that mean ε, and the sunlight is AM1.5G. The sphere is far smaller than the wavelength, and a value for a range is a mean over photon energy.", "The lowest plasmon is taken as the first energy at which ε₁ rises through zero with an ε₂ under 2, or under 5 if that zero is sharp. The strongest peak of energy loss can lie far higher. Over 8 eV ε₁ often grazes zero, so the plasmon can be many eV wide, and another zero could have counted. Its energy hasn't been tested against measurement."], "values": {"unscreened_plasma_energy_of_free_electrons_eV": 7.36, "least_unscreened_plasma_energy_over_polarisations_eV": 7.15, "polarisation_of_plasmon_and_onset": "none, as they are those of the mean ε", "lowest_plasmon_eV": 15.44, "interband_onset_eV": null, "reflectance_percent": {"450 nm": 59, "550 nm": 57, "633 nm": 57, "650 nm": 57}, "permittivity_at_633_nm": {"ε1": 3.8, "ε2": 27}, "interband_ε2": {"0.5 eV": 53, "0.75 eV": 32, "1 eV": 25, "1.25 eV": 20, "1.5 eV": 22, "2 eV": 26, "3 eV": 24, "5 eV": 26}, "colour_CIELAB": {"L*": 80, "a*": 1, "b*": -1, "C*": 1}, "sunlight_absorbed_by_an_opaque_piece_percent": 35, "daylight_through_a_10_nm_film_percent": 15, "width_of_hyperbolic_range_eV": 0.0, "absorption_of_a_small_sphere_in_water_um2_per_um3": {"400 to 700 nm": 9.2, "700 to 1350 nm": 4.8}, "mean_interband_ε2_from_800_to_2500_nm": 27}, "structure": {"cell": {"a": 4.465, "b": 13.39, "c": 3.156}, "sites": [["W", "4i", 0, 0.3333, 0], ["Mo", "2a", 0, 0, 0], ["Mo", "2c", 0.5, 0, 0.5], ["Mo", "4j", 0, 0.1665, 0.5]], "relaxed_in": "r²SCAN", "starting_structure": "a calculated one from the Alexandria database"}, "ground_state": {"method": "r²SCAN", "program": "dft", "energy_above_hull_meV_per_atom": 2, "magnetic_order": "none"}, "notes_on_the_results": {"notes": ["The free electrons' plasma energy is 7.36 eV (7.4 along a, 7.1 along b and 7.5 along c). The mean ε₁ first rises through zero at 1.56 eV, but with an ε₂ of 24 that is too damped to count as a plasmon. The lowest zero that is sharp, or has little loss, is the plasmon at 15.44 eV.", "Up to 8 eV, the mean ε₂ of the transitions between bands has local peaks of 29 at 2.7 eV and 28 at 4.8 eV. It is already over 1 at 0.3 eV, the lowest energy that is looked at, so no onset is given. A clear window, in which it stays under 1 just above the plasmon, is looked for only where the plasmon lies under 5 eV.", "The absorption of a small sphere of it in water has no strong, clear peak between 0.5 and 5 eV, but rises to 20 μm² per μm³ by 5 eV. The sphere's plasmon needs ε₁ near −3.5 and a small ε₂."]}, "run_times": {"this_property": ["r²SCAN single point with independent-particle optics (6 atoms, 640 k-points, 160-point k-mesh for the optics, 104 bands, k·p interpolation between the k-points): 2.9 min on 4 vCPUs (Intel Xeon)."]}}